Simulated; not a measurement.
{"material": "amorphous Ge₃₃Sb₁₉Te₄₈", "family": "selector and phase-change alloys", "design": {"base": "Te", "second": "Ge", "second_percent": 33, "third": "Sb", "third_percent": 19, "fourth": null, "fourth_percent": 0}, "nominal_atomic_percent": {"Ge": 33.0, "Sb": 19.0, "Te": 48.0}, "method": "One cell of this glass, which learned potentials quenched from the melt and DFT then relaxed. One cell's values scatter about the glass's. The melts were cooled under a load, which was chosen to bring six trial glasses near their measured densities. So fast a quench leaves more disorder than a real glass has, and the composition may really crystallise or unmix. VASP then calculated the cells in r²SCAN+rVV10 at one k-point, without spin. A cell counts as relaxed if no force is over 0.15 eV/Å. A learned potential proposes how the ions follow a strain or a field, and directions in which it slides are pinned. That can leave one cell's modulus a fifth too high. The moduli are Voigt's averages, an upper bound. Neighbours are counted within 0.4 Å of the sum of their covalent radii but not across four-membered rings, and their means are over the atoms. The mean bond length averages each kind of bond's median. The formation energy is from the elements' crystals and molecules, whose runs had their own cutoff and k-meshes, with no correction. The electrons' responses are plain r²SCAN's. The spectrum is of independent electrons on a finer mesh, with the empty bands raised by HSE06's shift. Tauc's line is fitted where α is 100,000 to 400,000 per cm. The index is at 1550 nm, from that spectrum alone. The index leaves out the defects' absorption, below the Tauc gap or under 0.25 eV in r²SCAN. A nearly gapless cell's index can be a fifth from the others'.", "check_against_measurements": {"summary": "Against measurements on chalcogenide films and glasses, this method's mean error, and its root-mean-square error in a change, were: density 3% low and 4% (32 cases, and 1 with no value); Young's modulus 14% low and 20% (32 cases); index 7% high and 11% (18 cases); dielectric constant κ 4% high and 24% (8 cases, and 2 with no value); Tauc gap 22% low and 29% (27 cases). Over amorphous materials of all sorts, they were 1% high and 2% for 50 bond lengths, and 1% high and 13% for 53 coordination numbers. Between like materials the Tauc gap did no better than predicting no change. There were too few cases to judge dielectric constant κ. No formation energy or thermal conductivity was compared.", "properties": {"density": {"bar": "met", "least_change_taken_as_resolved": "10%"}, "Young's modulus": {"bar": "missed, with an error in a change of 20%, against a bar of 13% and 44% for predicting no change", "least_change_taken_as_resolved": "22%"}, "refractive index": {"bar": "missed, with an error in a change of 11%, against a bar of 3.5% and 22% for predicting no change", "least_change_taken_as_resolved": "13%"}, "mean bond length": {"bar": "missed, with an error in a change of 2.7% among films, against a bar of 2% and 22% for predicting no change", "least_change_taken_as_resolved": "4%"}, "mean coordination number": {"bar": "missed, with an error in a change of 13% (15% among films), against a bar of 10% and 69% for predicting no change", "least_change_taken_as_resolved": "17%"}}, "failed": {"Tauc gap, between like materials": "an error in a change of 29%, against a bar of 9% and 24% for predicting no change"}}, "atoms_in_the_cell": {"Ge": 32, "Sb": 18, "Te": 46}, "density_g_per_cm3": 5.721, "youngs_modulus_gpa": 31.063, "mean_coordination": 3.042, "mean_bond_length_angstrom": 2.772, "formation_energy_ev_per_atom": 0.054, "refractive_index": 5.364, "tauc_gap_ev": 0.396, "bulk_modulus_gpa": 22.151, "shear_modulus_gpa": 12.265, "hse06_gap_between_levels_at_gamma_ev": 0.711, "failures": ["It gave no response to a field. The electrons didn't reach self-consistency."], "structure_from_the_learned_potential": {"cubic_cell_side_angstrom": 14.409, "positions_angstrom": {"Ge": [[0.639, 11.832, 3.502], [11.247, 6.808, 8.003], [12.604, 10.859, 0.186], [5.037, 6.587, 8.615], [4.128, 13.361, 11.676], [1.237, 8.937, 1.81], [7.18, 6.661, 11.947], [8.414, 7.74, 8.944], [1.59, 2.635, 5.734], [5.277, 7.701, 13.443], [1.973, 5.605, 3.33], [6.838, 10.611, 6.248], [11.379, 2.507, 9.827], [7.589, 1.613, 2.224], [13.704, 9.543, 9.103], [9.156, 3.261, 12.18], [1.968, 0.351, 0.516], [2.753, 10.833, 2.542], [5.025, 11.479, 13.198], [1.708, 6.961, 11.402], [12.731, 2.918, 7.736], [8.501, 9.626, 13.899], [4.32, 9.097, 3.747], [9.363, 13.162, 0.549], [5.144, 13.06, 3.015], [14.395, 11.974, 9.132], [12.816, 3.635, 12.991], [10.413, 10.666, 7.542], [6.738, 1.27, 14.211], [3.796, 2.579, 12.42], [8.401, 13.712, 5.124], [0.713, 9.779, 13.573]], "Sb": [[11.583, 2.014, 5.507], [13.706, 5.412, 7.85], [12.81, 13.87, 6.212], [7.837, 6.473, 2.039], [7.8, 4.247, 5.665], [11.821, 8.544, 10.744], [14.348, 4.487, 4.637], [12.9, 3.21, 2.445], [4.483, 4.545, 3.333], [11.421, 11.244, 11.791], [3.579, 12.604, 5.536], [4.815, 13.925, 7.873], [13.958, 14.339, 3.535], [2.692, 5.855, 7.315], [2.586, 3.759, 9.425], [1.226, 6.297, 0.843], [10.995, 14.233, 12.869], [10.346, 7.382, 3.384]], "Te": [[13.154, 1.4, 11.419], [1.019, 11.392, 6.055], [12.922, 13.518, 0.455], [0.569, 1.486, 7.911], [6.287, 9.277, 0.908], [2.835, 12.114, 0.268], [4.356, 9.892, 6.387], [2.22, 0.713, 4.07], [9.387, 7.231, 13.577], [4.272, 1.894, 0.672], [4.103, 5.79, 0.433], [7.356, 5.23, 8.502], [8.487, 8.611, 6.254], [4.103, 3.501, 6.155], [5.648, 1.011, 11.112], [6.028, 0.913, 4.287], [12.472, 8.965, 6.791], [4.251, 5.594, 10.903], [6.672, 13.083, 0.554], [10.805, 12.045, 5.231], [10.498, 5.521, 5.602], [7.397, 12.594, 7.876], [9.11, 1.716, 6.717], [3.47, 12.12, 9.46], [9.791, 0.192, 2.764], [0.476, 3.079, 0.444], [5.964, 8.886, 9.457], [10.024, 10.699, 1.362], [11.737, 12.658, 9.26], [13.332, 9.93, 2.767], [12.29, 5.989, 1.723], [0.142, 11.747, 11.836], [10.591, 2.392, 14.257], [8.397, 11.036, 11.75], [6.088, 6.615, 4.503], [1.634, 8.282, 9.029], [8.884, 3.837, 2.837], [7.175, 11.385, 3.783], [1.881, 7.963, 4.469], [6.981, 4.227, 13.179], [0.164, 4.722, 10.541], [3.31, 9.187, 12.409], [13.611, 7.689, 12.719], [1.999, 0.468, 12.189], [9.043, 1.343, 10.364], [10.74, 4.887, 10.825]]}}, "structure_relaxed_by_dft": {"cubic_cell_side_angstrom": 14.446, "positions_angstrom": {"Ge": [[0.546, 11.942, 3.37], [11.25, 6.731, 7.99], [12.425, 10.823, 0.069], [5.166, 6.345, 8.54], [4.423, 13.786, 11.805], [1.44, 9.014, 1.758], [7.369, 6.756, 12.284], [8.289, 7.424, 9.937], [1.541, 2.605, 5.596], [5.334, 7.821, 13.558], [2.0, 5.686, 3.306], [6.901, 10.689, 6.254], [11.124, 1.835, 9.443], [7.484, 1.742, 2.173], [13.77, 9.325, 9.066], [9.033, 2.947, 12.134], [1.85, 0.327, 0.49], [2.812, 11.073, 2.585], [5.383, 11.856, 13.254], [1.856, 6.914, 11.493], [12.798, 2.815, 7.764], [8.567, 9.676, 14.051], [4.343, 9.266, 3.879], [9.369, 13.284, 0.472], [4.8, 13.221, 3.547], [0.127, 11.702, 9.056], [12.737, 3.577, 12.648], [10.541, 10.652, 7.441], [6.524, 1.42, 14.115], [3.23, 2.77, 12.512], [8.546, 13.721, 5.059], [1.161, 9.805, 13.485]], "Sb": [[11.636, 2.068, 5.453], [13.71, 5.32, 7.797], [12.899, 13.845, 6.12], [7.617, 6.618, 2.318], [8.014, 4.308, 5.794], [11.898, 8.364, 10.778], [14.37, 4.559, 4.57], [12.957, 3.411, 2.282], [4.465, 4.496, 3.375], [11.489, 11.101, 11.703], [3.63, 13.121, 6.019], [5.548, 14.061, 8.005], [13.79, 14.412, 3.33], [2.738, 5.773, 7.305], [2.591, 3.729, 9.441], [1.122, 6.381, 0.847], [11.075, 14.24, 12.77], [9.759, 7.986, 3.963]], "Te": [[13.13, 1.26, 11.237], [0.652, 11.402, 5.89], [13.03, 13.372, 0.518], [0.633, 1.39, 7.757], [6.292, 9.445, 0.957], [3.013, 12.182, 0.204], [4.276, 10.318, 6.464], [2.084, 0.826, 3.772], [9.466, 7.259, 13.923], [4.069, 2.087, 0.635], [4.161, 5.926, 0.454], [7.455, 4.977, 8.742], [8.321, 8.46, 6.394], [4.068, 3.398, 6.117], [5.322, 1.729, 11.122], [6.116, 1.066, 4.352], [12.552, 8.817, 6.726], [4.335, 5.495, 10.901], [6.681, 13.312, 0.721], [10.907, 11.988, 5.054], [10.614, 5.653, 5.493], [7.854, 12.4, 8.032], [9.152, 1.865, 6.792], [3.988, 12.407, 9.607], [9.749, 0.3, 2.728], [0.359, 3.1, 0.145], [6.014, 8.725, 9.246], [10.008, 10.837, 1.455], [11.97, 12.557, 9.063], [13.451, 9.869, 2.488], [12.723, 6.219, 1.963], [0.124, 11.679, 11.819], [10.623, 2.304, 14.18], [8.401, 10.79, 11.716], [5.806, 6.662, 4.646], [1.726, 8.212, 9.071], [8.844, 3.989, 2.849], [7.061, 11.615, 3.798], [1.913, 8.055, 4.483], [7.129, 4.285, 13.317], [0.17, 4.751, 10.502], [3.512, 9.193, 12.143], [13.789, 7.745, 12.771], [1.988, 0.342, 12.2], [8.582, 0.54, 11.233], [10.499, 4.314, 10.475]]}}, "run_times": ["melt and quench on a learned NEP in LAMMPS, and an anneal on PET-MAD-S 1.6, 6 runs (96 to 104 atoms): 903 to 1,250 s each on 4 vCPUs (AMD EPYC, Intel Xeon).", "r²SCAN+rVV10 relaxation in VASP, 6 runs (96 to 104 atoms): 603 to 1,958 s each on 16 vCPUs (AMD EPYC, Intel Xeon).", "r²SCAN response to a field in VASP, with no result: 3,878 s on 16 vCPUs (Intel Xeon).", "r²SCAN+rVV10 elastic constants in VASP, 6 runs (96 to 104 atoms): 689 to 1,655 s each on 16 vCPUs (AMD EPYC, Intel Xeon).", "HSE06 levels in VASP, 4 runs (96 to 104 atoms): 128 to 210 s each on 16 vCPUs (AMD EPYC, Intel Xeon).", "r²SCAN optical spectrum in VASP, 4 runs (96 to 104 atoms): 410 to 841 s each on 16 vCPUs (AMD EPYC, Intel Xeon).", "r²SCAN response to a field in VASP, 3 runs (96 to 104 atoms): 1,737 to 5,728 s each on 16 vCPUs (AMD EPYC, Intel Xeon).", "r²SCAN+rVV10 force constants in VASP, 3 runs (96 to 104 atoms): 506 to 876 s each on 16 vCPUs (AMD EPYC, Intel Xeon)."]}